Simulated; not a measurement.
{"formula": "Zn3P2S8", "space_group": "P-4n2", "property": "the gap and the moments in HISS, a hybrid with two range separations", "method": {"name": "a middle-range hybrid, starting from the crystal as relaxed in r²SCAN", "program": "dft", "run_in": "HISS", "in_general": "HISS has exact exchange only at middle range (Lucero et al., 2012). Spin–orbit coupling and zero-point motion are left out. Allowing for those, in our tests it usually beat HSE06 in main-group semiconductors above 1.5 eV (tetrahedral ones mostly within 0.3), copper and silver halides, and wide-gap ionic crystals, though there it stays too narrow. Narrower gaps were too wide, and transition-metal oxides' by up to 3 eV. The DFT code gives the levels and the moments, and our own scripts find the band edges among them.", "caveats": ["The authors of HISS fitted its three parameters partly to the band gaps of a small set of solids, and this crystal may have been among them."]}, "notes": ["The DFT code calculated the crystal as relaxed in r²SCAN, with no atom moved, in HISS, which has exact exchange only at middle range, on PBE: at most 36%, where two electrons are 0.8 Å apart, and none where they meet or are far apart."], "structure": {"cell": {"a": 7.833, "c": 9.096}, "sites": [["Zn", "2a", 0, 0, 0], ["Zn", "4h", 0, 0.5, 0.0154], ["P", "4f", 0.2423, 0.2577, 0.25], ["S", "8i", 0.0235, 0.7485, 0.8622], ["S", "8i", 0.0312, 0.237, 0.3749]], "relaxed_in": "r²SCAN", "starting_structure": "a measured one from the Crystallography Open Database"}, "values": {"band_gap_by_HISS_in_eV": 3.96, "excess_of_the_least_direct_gap_over_the_band_gap_by_HISS_in_eV": 0}, "notes_on_the_results": {"notes": ["Band gap (HISS): 3.96 eV, direct, at Γ. r²SCAN's own gap is 2.72 eV, and direct."]}, "run_times": {"this_calculation": ["HISS single point with band energies (26 atoms, 3×3×3 k-mesh, bands at 5 k-points): 3.3 min on 16 vCPUs (AMD EPYC)."]}}